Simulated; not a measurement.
{"formula": "MnIn2SbO8", "space_group": "Cmmm", "property": "magnetic moments under pressure", "method": {"name": "r²SCAN+U (U = 1.7 eV on Mn), from cells of slightly less and more volume with the shape and atoms relaxed, at 0 K", "program": "dft", "known_error": "In our tests of r²SCAN on three strongly magnetic metals, the net moment's fall with pressure was within 12% of the measured one in two of them, but three times too small in YFe₂, and in 29 crystals whose d ln m/d ln V was 1 or more, another meta-GGA found no magnetic order in half, and typically differed by a factor of two in the rest."}, "notes": ["The values leave out spin–orbit coupling.", "The remaining notes are on the crystal's structure and ground state.", "r²SCAN+U can choose the wrong magnetic order, or give one to a crystal that really has none."], "caution": "The crystal's structure or ground state is in some doubt; see the notes after the results.", "values": {"log_moment_slope_with_log_volume": 1.1, "hydrostatic_bulk_modulus_GPa": 177}, "structure": {"cell": {"a": 6.641, "b": 6.814, "c": 6.255}, "sites": [["Mn", "2a", 0, 0, 0], ["In", "4l", 0, 0.5, 0.2475], ["Sb", "2d", 0, 0, 0.5], ["O", "4g", 0.2786, 0, 0], ["O", "4h", 0.2922, 0, 0.5], ["O", "8n", 0, 0.1806, 0.2412]], "relaxed_in": "r²SCAN+U (U = 1.7 eV on Mn)", "starting_structure": "a calculated one from the Alexandria database"}, "ground_state": {"method": "r²SCAN+U", "program": "dft", "energy_above_hull_meV_per_atom": 147, "magnetic_order": "ferromagnetic", "kind_of_order_is_decided_in_this_method": false}, "notes_on_the_results": {"notes": ["With 2% less and more volume (steps of 0.02 in ln V), and the shape and atoms relaxed, in the same magnetic order, the pressure changes by +3.74 and −3.34 GPa, which is a bulk modulus of 177 GPa. Each 1% of volume changes a by 0.29%, b by 0.49% and c by 0.22%.", "The integral of the spin density's size, which is 0.35 μB per atom, changes by −2.18% when squeezed and by +2.23% when stretched, so d ln m/d ln V is 1.10. The net moment doesn't change.", "The remaining notes are on the crystal's structure and ground state.", "The magnetic order is undecided, since the lowest states are too close to rank with confidence.", "The crystal comes out as a metal with its U, which suits insulators: a U favours moments, and an order of charges or orbitals that would open a gap can be missed."]}, "run_times": {"this_property": ["r²SCAN+U relaxation in a fixed cell, 6 runs (12 atoms, 640 k-points, spin-polarised): from 20 s to 40 s (both of those: 4 steps) on 16 vCPUs (AMD EPYC), summing to 2.8 min."]}}